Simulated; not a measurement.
{"formula": "W18O49", "space_group": "P2/m", "property": "relaxed structure and ground state", "method": {"name": "vdW-DF2", "program": "VASP 6.6.1", "in_general": "The crystal is relaxed with density functional theory in VASP, a plane-wave PAW code, using vdW-DF2, a nonlocal van der Waals functional, with spin. DFT starts from a learned potential's guess (PET-MAD or PET-OMat) where that lies near the starting structure, and from the starting structure too where the guess goes far. A few collinear magnetic orders are tried wherever a moment survives, and the relaxation keeps the starting symmetry unless such an order lowers it. All this is at 0 K, for perfectly ordered crystals, without zero-point energy, spin–orbit coupling or a Hubbard U. VASP gives the energies, forces and stresses, and our own optimiser moves the atoms and the cell, with the stress corrected for the finite cutoff.", "caveats": ["This is the oxide that is also written WO₂.₇₂."]}, "values": {"volume_Å3_per_atom": 14.04, "density_g_per_cm3": 7.23, "formation_energy_eV_per_atom": -2.48, "band_gap_eV": 0.0, "magnetic_order": "none"}, "structure": {"cell": {"a": 14.357, "b": 3.863, "c": 18.12, "beta": 110.61}, "sites": [["W", "2m", 0.0239, 0, 0.7759], ["W", "2m", 0.0716, 0, 0.5731], ["W", "2m", 0.1239, 0, 0.0863], ["W", "2m", 0.2005, 0, 0.4135], ["W", "2m", 0.2468, 0, 0.756], ["W", "2m", 0.2843, 0, 0.9531], ["W", "2m", 0.3516, 0, 0.2784], ["W", "2m", 0.3688, 0, 0.6269], ["W", "2m", 0.4951, 0, 0.8584], ["O", "1a", 0, 0, 0], ["O", "2m", 0.0346, 0, 0.1491], ["O", "2m", 0.0841, 0, 0.4632], ["O", "2m", 0.0922, 0, 0.3124], ["O", "2m", 0.0978, 0, 0.6941], ["O", "2m", 0.175, 0, 0.8412], ["O", "2m", 0.2064, 0, 0.0158], ["O", "2m", 0.2336, 0, 0.1879], ["O", "2m", 0.2253, 0, 0.6358], ["O", "2m", 0.2911, 0, 0.3579], ["O", "2m", 0.3047, 0, 0.5172], ["O", "2m", 0.3554, 0, 0.8688], ["O", "2m", 0.383, 0, 0.7445], ["O", "2m", 0.4173, 0, 0.1933], ["O", "2m", 0.4126, 0, 0.035], ["O", "2m", 0.4949, 0, 0.3528], ["O", "2n", 0.0318, 0.5, 0.7769], ["O", "2n", 0.0733, 0.5, 0.576], ["O", "2n", 0.1272, 0.5, 0.0865], ["O", "2n", 0.1969, 0.5, 0.4165], ["O", "2n", 0.2466, 0.5, 0.7569], ["O", "2n", 0.2842, 0.5, 0.9488], ["O", "2n", 0.3567, 0.5, 0.2802], ["O", "2n", 0.3656, 0.5, 0.6293], ["O", "2n", 0.4877, 0.5, 0.8607]], "relaxed_in": "vdW-DF2", "starting_structure": "a calculated one from the Materials Project", "before_relaxation": {"space_group": "P2/m", "cell": {"a": 14.199, "b": 3.859, "c": 18.287, "beta": 109.71}, "sites": [["W", "2m", 0.0254, 0, 0.7766], ["W", "2m", 0.083, 0, 0.5834], ["W", "2m", 0.1252, 0, 0.0849], ["W", "2m", 0.1921, 0, 0.4176], ["W", "2m", 0.2537, 0, 0.7605], ["W", "2m", 0.2865, 0, 0.9506], ["W", "2m", 0.3449, 0, 0.2797], ["W", "2m", 0.3725, 0, 0.6277], ["W", "2m", 0.4998, 0, 0.8568], ["O", "1a", 0, 0, 0], ["O", "2m", 0.0289, 0, 0.146], ["O", "2m", 0.0738, 0, 0.4687], ["O", "2m", 0.0862, 0, 0.312], ["O", "2m", 0.105, 0, 0.6998], ["O", "2m", 0.1756, 0, 0.8413], ["O", "2m", 0.2067, 0, 0.0231], ["O", "2m", 0.2267, 0, 0.1898], ["O", "2m", 0.2336, 0, 0.6398], ["O", "2m", 0.2896, 0, 0.3589], ["O", "2m", 0.3081, 0, 0.5215], ["O", "2m", 0.3619, 0, 0.8711], ["O", "2m", 0.3891, 0, 0.7455], ["O", "2m", 0.4115, 0, 0.1961], ["O", "2m", 0.4145, 0, 0.0414], ["O", "2m", 0.4882, 0, 0.3512], ["O", "2n", 0.0338, 0.5, 0.7772], ["O", "2n", 0.0812, 0.5, 0.5835], ["O", "2n", 0.1251, 0.5, 0.0878], ["O", "2n", 0.1899, 0.5, 0.4208], ["O", "2n", 0.2527, 0.5, 0.7606], ["O", "2n", 0.2853, 0.5, 0.9495], ["O", "2n", 0.3498, 0.5, 0.2793], ["O", "2n", 0.3721, 0.5, 0.6322], ["O", "2n", 0.4906, 0.5, 0.8563]]}}, "measured": ["Measured at an unlisted temperature: a = 14.028 Å, b = 3.783 Å, c = 17.704 Å and β = 110.59° (Lamire et al., Revue de Chimie Minerale 24, 369, 1987; COD 1001678). The relaxed volume is 7.0% larger. In the measured cell, the relaxed fractional coordinates put every atom within 0.06 Å of its measured place."], "notes_on_the_results": {"notes": ["Relaxed W₁₈O₄₉: space group P2/m, 67 atoms in the primitive cell, 14.04 Å³ per atom, 7.23 g/cm³", "Neighbours: W1, W3, W4, W6, W7, W8 and W9 have 6 O at 1.82 to 2.16 Å [WO₆ octahedron, uneven bonds, angles 70 to 107°]. W2 has 6 O at 1.93 to 2.10 Å and 1 W at 2.72 Å [WO₆ octahedron, angles 70 to 98°]. W5 has 7 O at 1.93 to 2.14 Å [WO₇ pentagonal bipyramid]. O1, O2, O4, O7, O8, O10, O11, O15, O17, O18, O19, O20, O21, O22, O23, O24 and O25 have 2 W at 1.83 to 2.02 Å (156 to 180° apart). O3, O6, O9 and O12 have 3 W at 2.06 to 2.16 Å. O5 and O13 have 3 W at 2.04 to 2.12 Å. O14 has 2 W at 1.82 and 2.07 Å (165° apart). O16 has 2 W at 1.86 and 2.02 Å (152° apart).", "DFT ends in this structure both from the starting structure and from a learned potential's guess.", "Formation energy: −2.480 eV per atom, from bcc W (space group Im-3m) and O₂ molecules.", "Magnetism: no moments. No lower state came from starting with parallel or opposed spins. A doubled cell would be over our limit of 80 atoms, and so spins that are one cell apart couldn't be opposed, as in W–W pairs at 3.86 Å. Moments that survive only when those are opposed would have been missed.", "Band gap (vdW-DF2): none, so it is a metal. Its Fermi level lies about 0.9 eV above a gap of about 0.8 eV, with 10 electrons between them for every 67 atoms. The density of states at the Fermi level, averaged over about 0.1 eV, is 0.21 per eV per atom."]}, "run_times": {"this_calculation": ["The learned potential PET-MAD, first guess at the structure, which DFT may not use (67 atoms): 29 s on 4 vCPUs (Intel Xeon).", "VASP, vdW-DF2 single point, 11 runs (67 atoms): from 8.2 min (21 k-points, light settings) to 38 min (60 k-points) on 32 vCPUs, summing to 3.4 h.", "The learned potential PET-OMat, finite-difference Hessian to precondition DFT's relaxation, 4 runs (67 atoms): 28 to 51 s each on 4 vCPUs, summing to 2.5 min.", "VASP, vdW-DF2 relaxation, 4 runs (67 atoms): from 2.3 h (24 k-points, 9 steps) to 3.9 h (60 k-points, 7 steps) on 32 vCPUs, summing to 12 h.", "VASP, vdW-DF2 single point with band energies (67 atoms, 56 k-points, bands at 75 k-points): 2.5 h on 32 vCPUs (AMD EPYC).", "Together these used 577 vCPU-hours."]}}